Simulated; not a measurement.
{"formula": "RbCaZnBr5", "space_group": "C2/c", "property": "relaxed structure and formation energy", "method": {"name": "r²SCAN+rVV10", "program": "dft"}, "notes": ["A learned potential took the relaxation's first steps, and DFT finished it. No distortion of lower symmetry was looked for, except any that an order of spins or orbitals brings, so the crystal may be unstable against one.", "The hull is built from a list of measured and predicted phases of these elements, in the same method. Most of those were relaxed by a learned potential and then loosely by DFT, which in a few left the potential's cell as it was.", "A label such as Br1 counts that element's sites, in the structure's order.", "The formation energy is relative to bcc Rb, fcc Ca, hcp Zn and solid Br₂.", "Our list of phases has no other structure of this formula, so none was compared.", "The gap of a halide in r²SCAN+rVV10 is typically 25 to 35% too narrow, by our tests."], "values": {"formation_energy_eV_per_atom": -1.741, "energy_above_hull_meV_per_atom": 25, "cohesive_energy_eV_per_atom": 3.26, "band_gap_eV": 4.38, "gap_is_direct": true, "least_direct_gap_eV": 4.38, "density_g_per_cm3": 3.62, "volume_Å3_per_atom": 33.86, "magnetic_order": "none", "dimensions_of_bonding": 3, "is_polar": false, "nearest_neighbours_Å": {"Zn–Br": 2.41, "Ca–Br": 2.75, "Rb–Br": 3.3}, "neighbours": {"Rb": "9 Br (5 at 3.30 to 3.42 and 4 at 3.89 to 4.18 Å) and 1 Zn at 4.15 Å", "Ca": "6 Br (2 at 2.75, 2 at 2.93 and 2 at 2.96 Å) [CaBr₆ octahedron, angles 83 to 97°]", "Zn": "4 Br (2 at 2.41 and 2 at 2.43 Å) [ZnBr₄ tetrahedron, angles 102 to 115°]", "Br1": "2 Ca at 2.75 Å (132° apart) and 1 Rb at 3.30 Å", "Br2": "1 Zn at 2.41 Å, 1 Ca at 2.93 Å and 2 Rb at 3.36 and 3.89 Å", "Br3": "1 Zn at 2.43 Å, 1 Ca at 2.96 Å and 2 Rb at 3.42 and 4.18 Å"}, "lowest_mixture_of_other_formulas": [{"formula": "RbCaBr3", "space_group": "Cmcm", "share_of_atoms": 0.625, "formation_energy_eV_per_atom": -2.219, "structure_is_by_analogy": true}, {"formula": "ZnBr2", "space_group": "I4_1/acd", "share_of_atoms": 0.375, "formation_energy_eV_per_atom": -1.011, "structure_is_from": "the Materials Project"}], "energy_above_that_mixture_meV_per_atom": 25}, "structure": {"cell": {"a": 9.369, "b": 12.492, "c": 10.073, "beta": 113.22}, "sites": [["Rb", "4e", 0, 0.3534, 0.25], ["Ca", "4a", 0, 0, 0], ["Zn", "4e", 0, 0.6854, 0.25], ["Br", "4e", 0, 0.0893, 0.25], ["Br", "8f", 0.1208, 0.2106, 0.6219], ["Br", "8f", 0.1809, 0.4248, 0.942]], "relaxed_in": "r²SCAN+rVV10", "before_relaxation": {"source": "a calculated one from the Alexandria database", "space_group": "C2/c", "cell": {"a": 9.68, "b": 12.747, "c": 10.446, "beta": 114.19}, "sites": [["Rb", "4e", 0, 0.3463, 0.25], ["Ca", "4a", 0, 0, 0], ["Zn", "4e", 0, 0.6858, 0.25], ["Br", "4e", 0, 0.0818, 0.25], ["Br", "8f", 0.1131, 0.2107, 0.6205], ["Br", "8f", 0.1824, 0.4291, 0.9304]]}}, "notes_on_the_results": {"notes": ["Through its 6 Br, Ca shares corners with 2 Ca (Ca–Br–Ca 132°) and 4 Zn. Through its 4 Br, Zn shares corners with 4 Ca. That count leaves out Rb.", "No moments survive from a start with parallel spins.", "The band gap is direct, at Γ."], "on_the_method": {"known_error": "On compounds with a large volume per atom in our tests, it missed measured formation enthalpies by 0.06 eV per atom and volumes by 1.7% on average. Its competing phases and elements may have used any of our builds. Put on one zero, their energies agreed within 0.13 meV per atom in nine of ten, but about one magnetic run in fifty ended in another state."}}, "run_times": {"relaxation_and_ground_state": ["The learned potential PET-MAD, first guess at the structure, which DFT may not use (16 atoms): 7 s on 4 vCPUs (AMD EPYC).", "r²SCAN+rVV10 single point, 2 runs (16 atoms): 4 s (3×3×3 k-mesh, spin-polarised) and 8 s (84 k-points) on 16 vCPUs.", "r²SCAN+rVV10 relaxation (16 atoms, 3×3×3 k-mesh, 6 steps): 15 s on 16 vCPUs (Intel Xeon).", "r²SCAN+rVV10 single point with band energies (16 atoms, 3×3×3 k-mesh, bands at 51 k-points): 18 s on 16 vCPUs (Intel Xeon).", "r²SCAN+rVV10 single point with band energies (16 atoms, 3×3×3 k-mesh, bands at 5 k-points): 14 s on 4 vCPUs (Intel Xeon).", "Together these used 13 vCPU-minutes."]}}